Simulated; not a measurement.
{"formula": "Ba2Pt2In3Sn", "space_group": "Cm", "property": "Mössbauer parameters", "of": {"nucleus": "119Sn"}, "method": {"name": "r²SCAN", "program": "dft", "known_error": "In our tests its isomer shifts missed 27 measured ones by 0.12 mm/s on average, and its splittings were typically a quarter off, and too large for tin(II)."}, "notes": ["The parameters are for atoms at rest. Velocities are for the γ ray of 23.87 keV. The splitting has the sign of eQVzz, for the excited level's tabulated quadrupole moment Q of −132 mb (Stone, IAEA, INDC(NDS)-0833, 2021).", "The isomer shift is against CaSnO₃ or SnO₂, from the density at the nucleus by a straight line that is fitted to the measured shifts of 27 sites. How well it ranks similar crystals hasn't been tested.", "Spin–orbit coupling is left out, which can move the gradients at and beside Pt, In and Sn. In our tests it moved some heavy elements' by next to nothing, and Bi's in Bi₂Se₃ by over half."], "structure": {"cell": {"a": 12.3, "b": 4.498, "c": 7.901, "beta": 89.92}, "sites": [["Ba", "2a", 0, 0, 0], ["Ba", "2a", 0.1015, 0, 0.5028], ["Pt", "2a", 0.2734, 0, 0.9956], ["Pt", "2a", 0.8254, 0, 0.5025], ["In", "2a", 0.3825, 0, 0.305], ["In", "2a", 0.3871, 0, 0.692], ["In", "2a", 0.7161, 0, 0.194], ["Sn", "2a", 0.718, 0, 0.8084]], "relaxed_in": "r²SCAN", "starting_structure": "a calculated one from the Open Quantum Materials Database"}, "values": {"sites": {"Sn": {"isomer_shift_mm_per_s": 1.94, "quadrupole_splitting_mm_per_s": -0.71, "Vzz_1e21_V_per_m2": 8.37, "asymmetry": 0.34, "Vzz_axis": "at 48° to its shortest bond (to Pt)"}}}, "ground_state": {"method": "r²SCAN", "program": "dft", "energy_above_hull_meV_per_atom": 14, "magnetic_order": "none"}, "notes_on_the_results": {"notes": ["By Löwdin's projections, Sn's valence shell holds 1.37 s and 2.69 p electrons, of which the p orbital along the axis of Vzz holds 0.85 electrons, and the two across it 0.92 each on average. These counts move charge from anions to cations, so they compare only between sites with like neighbours, and to about 0.03 electron. In our tests an imbalance of under 0.2 electron followed the gradient poorly. In a few test crystals an s electron was worth about +3.6 mm/s of shift, and a p electron −0.4."]}, "run_times": {"this_property": ["r²SCAN single point with electric field gradients, 2 runs (8 atoms): 36 s (864 k-points) and 60 s (1,920 k-points) on 16 vCPUs (AMD EPYC).", "r²SCAN single point (8 atoms, 384 k-points): 20 s on 16 vCPUs (AMD EPYC).", "Together these used 31 vCPU-minutes."]}}